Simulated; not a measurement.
{"property": "XPS core-level shifts at a defect", "host": "zircon, ZrSiO₄", "formula": "ZrSiO4", "space_group": "I4_1/amd", "defect": "a vacancy of O", "symbol": "v_O(+2)", "charge": 2, "series": ["Core-level shifts of the host's atoms around native defects in zircon, ZrSiO₄"], "method": "Every value is calculated by DFT, and not measured, in the plane-wave PAW program VASP 6.6.1. The cell has 180 sites, on a lattice from r²SCAN in our DFT code, with one mean-value k-point, a cutoff of 410 eV and the PAW files O, Si_GW and Zr_sv. The start is the lowest state of this charge in an earlier search of many sites, shapes and spins, in r²SCAN and HSE06. Its relaxation is in the meta-GGA r²SCAN, as a closed shell. That state's bonds, charges and core levels are used to choose at most three atoms, within 5.5 Å of the defect. On that structure, r²SCAN, the screened hybrid HSE06 and the GGA PBEsol give each one's binding energy as the difference of two total energies (ΔSCF), without and with a whole core hole. Its electron leaves the cell, the valence electrons relax, and the atoms and the other core electrons are held. The hole has no spin, and there is no spin–orbit coupling. Such an energy holds a constant of the PAW file, so only its shift is given, from a reference in the same supercell. Our own code aligns each cell with the perfect one by its far atoms' core levels, and takes out the potential of a charged defect's images, as Kumagai and Oba's point charges (Phys. Rev. B 89, 195205) in the crystal's calculated static permittivity. Bader charges are from critic2, with the smooth valence density summed in the whole density's basins, so they can differ from all-electron ones. The warm-ups start from neutral atoms' density, which in a charged cell draws a harmless warning from VASP's mixer (BRMIX).", "definitions": "A positive shift is to a higher binding energy. It's that between two peaks of one sample, with one Fermi level, in the limit of few defects. A defect that moves the Fermi level also moves all the peaks together, which isn't counted. A charged defect's own potential is counted, with no screening by free carriers or by a nearby defect of the other sign. The initial-state part is from the Kohn–Sham core level in the ground state, and the screening part is the rest, which is negative where the electrons screen the hole better than at the reference. The final state is the one that an SCF with a closed shell reached, and there are no satellites, widths or intensities. Few atoms lie beside a dilute defect, so a shift doesn't show that its peak could be seen. A small v is a vacancy.", "lab_check": "This method missed its lab check, whose mark was a mean miss of 25%. On 36 shifts of a host's atom with one or two known bonds changed, r²SCAN's mean miss was 0.63 eV, or 56% of the measured shifts' mean size (59% in HSE06 and 52% in PBEsol). Of the 34 that were measured at 0.3 eV or more, it gave 33 the right sign and 1 almost no shift, but it gave the smaller shift of Si–H in silicon the wrong sign. All are lines of O, C, Si, Ge or As, so no metal's line was checked, and none was measured at a lone defect in a bulk crystal. They are of the same bond at a surface, at an interface or in a film, where its strain, screening and charge differ. Our shift was too large in 13 of the 14 where our defect was charged (mostly O–H), and too small in 15 of the 22 where it was neutral. On 6 shifts between two forms of a guest, mostly in heavily doped or implanted samples, r²SCAN's mean miss was 2.55 eV (89%), with every sign right. Most of that miss is from two shifts in SiO₂ between forms of opposite charge, which it made about 2.5 times too large.", "known_error": "In our tests in r²SCAN, a cell about twice as large moved 35 shifts at 16 charged defects by a mean 0.02 eV (1.5% of their mean size) and at most 0.08, and 12 shifts at 6 neutral ones by a mean 0.04 eV (6%) and at most 0.15, at a deep defect in silicon. A cutoff of 600 eV with harder PAW files for the light elements moved 20 shifts by a mean 0.01 eV (0.7%). Like atoms' core levels in the perfect cells differ by up to 0.04 eV, and mostly by under 0.01, so a shift of under 0.1 eV means little. Searching 61 defects again, with three times the random moves, found a lower state at 7 of their 183 stable charges (4%).", "notes": ["In our tests on a few gas molecules, the frozen core of this PAW file for Si made Si 2p shifts about 10% larger than all-electron ΔSCF's in PySCF with bonds to F or Cl, and about 20% with bonds to O."], "lines": [{"line": "O 1s", "atom": "O18", "which": "the O whose bonds the defect changes most, or one of several such, which is on or near a site of its own, 4.2 Å from the nearest part of the defect", "neighbours_in_r²SCAN": "2 Si at 1.65 to 1.75 Å and 1 Zr at 2.33 Å", "Bader_charge_in_r²SCAN_e": -1.61, "against": "the line of O in the perfect crystal", "shift_eV": {"r²SCAN": 1.79, "HSE06": 1.8, "PBEsol": 1.68}, "agreement_between_methods": "The three methods agree on the sign. They span 0.12 eV, or 7% of their mean size.", "parts_in_r²SCAN_eV": {"initial_state": 1.53, "screening": 0.26}, "alignment_and_images_included_in_r²SCAN_eV": 0.41, "reference_sites_in_r²SCAN": [{"neighbours": "1 Si at 1.62 Å and 2 Zr at 2.13 to 2.28 Å", "Bader_charge_e": -1.48}]}, {"line": "Zr 3d", "atom": "Zr1", "which": "the Zr whose bonds the defect changes most, or one of several such, which is on or near a site of its own, 2.3 Å from the nearest part of the defect", "neighbours_in_r²SCAN": "7 O at 2.01 to 2.29 Å", "Bader_charge_in_r²SCAN_e": 2.72, "against": "the line of Zr in the perfect crystal", "shift_eV": {"r²SCAN": 0.74, "HSE06": 0.77, "PBEsol": 0.74}, "agreement_between_methods": "The three methods agree on the sign. They span 0.03 eV, or 4% of their mean size.", "parts_in_r²SCAN_eV": {"initial_state": 0.76, "screening": -0.02}, "alignment_and_images_included_in_r²SCAN_eV": 0.44, "reference_sites_in_r²SCAN": [{"neighbours": "8 O at 2.13 to 2.28 Å", "Bader_charge_e": 2.75}]}, {"line": "Si 2p", "atom": "Si5", "which": "of the Si at and around the defect, the one with the largest initial-state shift, which is on or near a site of its own, 2.5 Å from the nearest part of the defect", "neighbours_in_r²SCAN": "4 O at 1.60 to 1.75 Å", "Bader_charge_in_r²SCAN_e": 3.16, "against": "the line of Si in the perfect crystal", "shift_eV": {"r²SCAN": 0.93, "HSE06": 0.96, "PBEsol": 0.88}, "agreement_between_methods": "The three methods agree on the sign. They span 0.08 eV, or 9% of their mean size.", "parts_in_r²SCAN_eV": {"initial_state": 0.92, "screening": 0.01}, "alignment_and_images_included_in_r²SCAN_eV": 0.44, "reference_sites_in_r²SCAN": [{"neighbours": "4 O at 1.62 Å", "Bader_charge_e": 3.19}]}], "structure_in_r²SCAN": {"shape": "A 3-fold site of O is empty. Of the host's other atoms, these have drawn together: O–Si from 3.31 to 1.75 Å. Of the host's other atoms, these have drawn apart: O–Zr from 2.27 to 3.17 Å.", "largest_force_eV_per_Å": 0.02, "triplet_above_the_closed_shell_at_this_structure_and_k_point_eV": 4.46, "nearest_and_most_shifted_atoms": {"columns": "atom, x, y and z (Å from the defect's middle), Bader charge (e), and initial-state shift (eV; O 1s, Si 2p and Zr 3d) from its own site in the perfect crystal, or for one of the defect's own atoms from its reference", "rows": ["Zr1 0.002 -2.288 -0.404 +2.72 +0.76", "O2 -0.002 -0.853 -2.186 -1.50 +0.78", "Zr3 0.001 1.326 -2.012 +2.75 +0.76", "O4 -0.001 2.455 0.067 -1.52 +0.99", "Si5 -0.003 1.928 1.577 +3.16 +0.92", "O6 1.239 1.060 2.109 -1.48 +0.38", "O7 -1.247 1.066 2.116 -1.48 +0.38", "O8 2.012 1.166 -1.445 -1.48 +0.58", "O9 -2.013 1.177 -1.444 -1.48 +0.59", "O10 -1.196 -2.062 1.464 -1.48 +0.68", "O11 1.202 -2.071 1.462 -1.48 +0.68", "O12 -2.076 -2.077 -0.832 -1.48 +0.52", "O13 2.076 -2.104 -0.840 -1.48 +0.49", "Si14 0.003 -2.114 2.564 +3.19 +0.62", "O15 3.337 -0.013 0.648 -1.48 +0.34", "O16 -3.340 -0.002 0.650 -1.48 +0.34", "O17 0.006 -0.936 3.686 -1.45 +0.76", "O18 0.003 3.039 2.931 -1.61 +1.53", "O19 0.005 -4.259 -0.003 -1.45 +0.91"]}, "primitive_cell_Å": ["3.3114 3.3114 2.9940", "-3.3114 -3.3114 2.9940", "3.3114 -3.3114 -2.9940"], "supercell_matrix": [[-3, -2, -2], [2, 0, -1], [0, -1, 2]], "nearest_image_Å": 13.8}, "run_times": ["r²SCAN relaxation in VASP, with core levels and a triplet's single point (179 atoms): 1,630 s on 16 vCPUs (Intel Xeon).", "r²SCAN relaxation of the perfect cell in VASP, with core levels (180 atoms): 726 s on 16 vCPUs (AMD EPYC).", "r²SCAN single point in VASP, and its Bader charges in critic2, 2 runs (179 to 180 atoms): 317 to 463 s each on 16 vCPUs (AMD EPYC, Intel Xeon).", "r²SCAN single points without a core hole and with each, in VASP, from a semilocal warm-up, 4 runs (179 to 180 atoms): 454 to 1,081 s each on 16 vCPUs (AMD EPYC).", "HSE06 single point without a core hole, in VASP, from a semilocal warm-up, 2 runs (179 to 180 atoms): 1,585 to 1,919 s each on 16 vCPUs (AMD EPYC).", "HSE06 single point with a core hole, in VASP, from a semilocal warm-up, 6 runs (179 to 180 atoms): 1,510 to 1,931 s each on 16 vCPUs (AMD EPYC).", "PBEsol single points without a core hole and with each, in VASP, from a semilocal warm-up, 4 runs (179 to 180 atoms): 409 to 853 s each on 16 vCPUs (AMD EPYC).", "PBEsol single point without a core hole, in VASP, from a semilocal warm-up (180 atoms): 254 s on 16 vCPUs (AMD EPYC)."]}